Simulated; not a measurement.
{"formula": "TlIn2UBr8", "space_group": "P2/m", "property": "magnetic ground state among collinear orders", "method": {"name": "r²SCAN+rVV10", "program": "dft", "known_error": "On compounds of Ce, Yb and the actinides in our tests, it told rightly whether a magnet has a net moment or is an antiferromagnet in 29 of 41, and gave moments to 30 of 43 that have no magnetic order. Its competing phases and elements may have used any of our builds. Put on one zero, their energies agreed within 0.13 meV per atom in nine of ten, but about one magnetic run in fifty ended in another state."}, "notes": ["The moments are spins alone, and a site's is that within a sphere whose radius is about 0.4 of its atom's shortest bond.", "A label such as Br2 counts that element's sites, in the structure's order.", "The values with spin–orbit coupling rest on a further run, with no atom moved and the spins started along c. All the others leave it out. A small change in an actinide's spin doesn't show that the coupling matters little.", "A partly filled 5f shell has several states in r²SCAN, and a calculation can end in one that is up to 0.1 eV per atom above the lowest, with another gap and another ranking of the magnetic orders.", "The moments on uranium are the spins alone, without the orbital moment, which opposes the spin and is usually as large or larger. The real moments on uranium, and their order, may be quite different, or they may vanish.", "r²SCAN+rVV10 can give a metal moments that are too large, or that the real one lacks, and can choose the wrong order."], "caution": "Some of these results are doubtful; see the notes after them.", "values": {"magnetic_order": "ferromagnetic", "kind_of_order_is_decided_in_this_method": false, "net_moment_μB_per_formula_unit": 1.84, "magnetisation_T": 0.049, "site_moments_μB": {"In": -0.03, "U": 1.99, "Br2": -0.04, "Br3": -0.03}, "spin_polarisation_at_fermi_level_percent": -23, "with_spin_orbit": {"sizes_of_spin_moments_μB": {"U": 1.84}, "net_spin_moment_μB_per_formula_unit": 1.81}, "without_it_on_the_same_k_points": {"sizes_of_spin_moments_μB": {"U": 2.0}, "net_spin_moment_μB_per_formula_unit": 2.02}, "list_of_orders": [{"order": "spins opposed in all of the U–U pairs at 6.69 Å, none at 7.15 Å and none at 9.12 Å", "energy_meV_per_magnetic_atom": -89}, {"order": "spins opposed in all of the U–U pairs at 6.69 Å, all at 7.15 Å and none at 9.12 Å", "energy_meV_per_magnetic_atom": -23}, {"order": "spins opposed in none of the U–U pairs at 6.69 Å, all at 7.15 Å and none at 9.12 Å", "energy_meV_per_magnetic_atom": -13.9}, {"order": "spins opposed in all of the U–U pairs at 6.69 Å, all at 7.15 Å and all at 9.12 Å", "energy_meV_per_magnetic_atom": -12.7}, {"order": "parallel spins", "energy_meV_per_magnetic_atom": 0}]}, "structure": {"cell": {"a": 6.701, "b": 9.163, "c": 7.099, "beta": 89.27}, "sites": [["Tl", "1a", 0, 0, 0], ["In", "2l", 0.5, 0.2426, 0.5], ["U", "1b", 0, 0.5, 0], ["Br", "2m", 0.2725, 0, 0.3679], ["Br", "2n", 0.2264, 0.5, 0.3262], ["Br", "4o", 0.2552, 0.2835, 0.8616]], "relaxed_in": "r²SCAN+rVV10", "starting_structure": "a calculated one from the Alexandria database"}, "ground_state": {"method": "r²SCAN+rVV10", "program": "dft", "energy_above_hull_meV_per_atom": 139}, "notes_on_the_results": {"notes": ["By their coarse meshes of k-points, the list's energies can be several meV off.", "The polarisation is averaged over about 0.1 eV, and is negative since it favours the minority spin.", "The crystal's strongest bonds, judged by their lengths, formed layers before its relaxation, and now form a three-dimensional network.", "The magnetic order is undecided, since the states that were compared may fill their orbitals differently. The values are for the one that ends lowest.", "This is the lowest state found from 13 collinear starts. The list's distances and energies, per U, are from rougher runs with fewer k-points, on the structure relaxed from parallel spins. With the two compared states relaxed and with the full k-points, the best other state lies 28 meV per U higher. The list leaves out further states, from −11.0 up.", "The rougher runs and the final ones disagree by far more than their k-points explain, so they probably reached different fillings of the orbitals. So the differences from parallel spins in the list aren't couplings of the spins, and the order is in doubt.", "It isn't a half-metal: the minority spin has a gap of 1.18 eV, but the Fermi level lies 0.27 eV below it. r²SCAN puts the filled 5f levels of uranium too high and the empty ones too low, which can close a gap, and then makes its magnetic order and spin polarisation unreliable. Such salts are usually insulators, so the real crystal may well have a gap."]}}